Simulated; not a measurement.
{"formula": "BaIn4F12", "space_group": "Im-3m", "property": "lattice thermal conductivity", "of": {"temperature_K": 300}, "method": {"name": "harmonic phonons by finite displacements in r²SCAN", "program": "Our DFT code for the forces and phonopy 4.13 for the interpolation, with our own scripts for the force constants and sums", "known_error": "In our tests of r²SCAN, 11 of 136 crystals with a measured structure had an imaginary mode, and in 7 crystals whose lowest mode was at 20i to 73i cm⁻¹, VASP's lay within 9 cm⁻¹ of it."}, "notes": ["The electrons are smeared by 0.15 eV, which weakens any anomaly that comes from the Fermi surface.", "In a metal an imaginary mode can depend on the functional: in our test on a compound without moments, one of about 70i cm⁻¹ in r²SCAN was a real 75 in PBEsol.", "The k-points can move a metal's low modes far: in our tests a denser mesh raised one by half in one metal, and made a large imaginary one real in another."], "caution": "Some of these results are doubtful; see the notes after them.", "values": {"conductivity_W_per_m_K": null}, "structure": {"cell": {"a": 8.636}, "sites": [["Ba", "2a", 0, 0, 0], ["In", "8c", 0.25, 0.25, 0.25], ["F", "24h", 0, 0.2329, 0.2329]], "relaxed_in": "r²SCAN", "starting_structure": "a calculated one from the Alexandria database"}, "ground_state": {"method": "r²SCAN", "program": "our DFT code", "energy_above_hull_meV_per_atom": 141, "magnetic_order": "none"}, "notes_on_the_results": {"notes": ["No conductivity was calculated, since the Boltzmann equation needs every phonon to be real.", "The imaginary modes weren't calculated again with more k-points, although too few can make one where the bands are steep.", "There are imaginary modes at 2 of the 3 wavevectors that were calculated. The lowest calculated mode is 207i cm⁻¹ at Γ. It has 100% of its kinetic energy on F. F moves furthest. So the crystal, as calculated, would distort at 0 K, unless zero-point motion prevents it. Heat can make such a structure stable, which harmonic phonons can't show.", "The remaining notes are on the crystal's structure and ground state.", "The crystal's relaxation began in space group Im-3 with 17 atoms in the primitive cell, and ended within 0.03 Å of the higher symmetry of space group Im-3m.", "The ground state's Fermi level lies about 2.1 eV above a gap of about 3.9 eV, with 2 electrons between them for every 17 atoms.", "In our runs, under 1% of the halogen-rich crystals that began from a measured structure were metals without moments. So the real crystal may distort, split its valences or take moments, and have a gap, though HSE06 seldom opened one in such a metal's own structure."]}, "run_times": {"this_property": ["Our DFT code, r²SCAN single point (17 atoms, 6×6×6 k-mesh): 27 s on 4 vCPUs (Intel Xeon).", "Our DFT code, r²SCAN single point, 14 runs: from 32 s (17 atoms, 6×6×6 k-mesh) to 2.2 min (34 atoms, 108 k-points) on 16 vCPUs, summing to 15 min.", "phonopy, phonon spectrum and thermal properties from given force constants (17 atoms): 2 s on 4 vCPUs (Intel Xeon).", "phonopy, phonon density of states from given force constants (17 atoms): 1 s on 4 vCPUs (Intel Xeon).", "Together these used 4.2 vCPU-hours."]}}